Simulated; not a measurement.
{"formula": "Ba2YCu2InO7", "space_group": "P4/mmm", "property": "altermagnetism and spin splitting", "method": {"name": "r²SCAN+U (U = 3 eV on Cu)", "program": "dft", "known_error": "Its classing of a given order agreed with a second analysis for all 137 antiferromagnets in our tests, so it is as sure as the calculated order and structure."}, "notes": ["The remaining notes are on the crystal's structure and ground state.", "In our tests on ten oxides and oxychlorides of divalent Cu, the gap in r²SCAN with a U missed measured ones by 0.4 eV on average, and was from 1.0 too narrow to 0.4 too wide.", "r²SCAN+U can choose the wrong magnetic order, or give one to a crystal that really has none."], "structure": {"cell": {"a": 3.823, "c": 12.619}, "sites": [["Ba", "2g", 0, 0, 0.2927], ["Y", "1a", 0, 0, 0], ["Cu", "2h", 0.5, 0.5, 0.1279], ["In", "1d", 0.5, 0.5, 0.5], ["O", "1b", 0, 0, 0.5], ["O", "2h", 0.5, 0.5, 0.3409], ["O", "4i", 0, 0.5, 0.1133]], "relaxed_in": "r²SCAN+U (U = 3 eV on Cu)", "starting_structure": "a calculated one from the Open Quantum Materials Database"}, "values": {"is_altermagnet": false, "largest_spin_moment_within_a_sphere_μB": 0.57}, "ground_state": {"method": "r²SCAN+U", "program": "dft", "energy_above_hull_meV_per_atom": 58, "magnetic_order": "antiferromagnetic"}, "notes_on_the_results": {"notes": ["In the calculated order, spins are opposed in all of the Cu–Cu pairs at 3.23 Å and in all at 3.82 Å. The real crystal's pattern can be another.", "It isn't an altermagnet, since a translation takes one spin's atoms to the other's, which makes the two spins' bands the same at every k-point. None of the orders that were searched is one."]}}